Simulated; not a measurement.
{"formula": "Cs2V3MoF12", "space_group": "R-3m", "property": "magnetic ground state among collinear orders", "method": {"name": "r²SCAN+U (U = 1 eV on V and 2.7 eV on Mo)", "program": "dft", "known_error": "On oxides and halides with a U in our tests, it told rightly whether a magnet has a net moment or is an antiferromagnet in 158 of 184, missed measured ordered moments by 0.3 μB on average, and gave an order to 10 of 11 that really have none. Its competing phases and elements may have used any of our builds. Put on one zero, their energies agreed within 0.13 meV per atom in nine of ten, but about one magnetic run in fifty ended in another state."}, "notes": ["The moments are spins alone, and a site's is that within a sphere whose radius is about 0.4 of its atom's shortest bond. That holds only a third to three quarters of a 4d or 5d ion's spin.", "A label such as F2 counts that element's sites, in the structure's order.", "The polarisation is averaged over about 0.1 eV."], "caution": "Some of these results are doubtful; see the notes after them.", "structure": {"cell": {"a": 7.487, "c": 18.557}, "sites": [["Cs", "6c", 0, 0, 0.3805], ["V", "9d", 0.5, 0, 0.5], ["Mo", "3a", 0, 0, 0], ["F", "18h", 0.1283, 0.8717, 0.1884], ["F", "18h", 0.1352, 0.8648, 0.9417]], "relaxed_in": "r²SCAN+U (U = 1 eV on V and 2.7 eV on Mo)", "starting_structure": "a calculated one from the Alexandria database"}, "values": {"magnetic_order": "ferromagnetic", "kind_of_order_is_decided_in_this_method": false, "net_moment_μB_per_formula_unit": 11.0, "magnetisation_T": 0.43, "site_moments_μB": {"V": 2.02, "Mo": 1.76, "F2": 0.04}, "spin_polarisation_at_fermi_level_percent": 100, "whole_band_gap_of_the_insulating_spin_eV": 7.62, "list_of_orders": [{"order": "parallel spins", "energy_meV_per_magnetic_atom": 0}, {"order": "spins opposed in none of the V–V pairs at 3.74 Å, half of the Mo–V pairs at 3.77 Å and none of the V–V pairs at 6.48 Å", "energy_meV_per_magnetic_atom": 0.4}, {"order": "Mo opposed to V (spins opposed in none of the V–V pairs at 3.74 Å, all of the Mo–V pairs at 3.77 Å and none of the V–V pairs at 6.48 Å)", "energy_meV_per_magnetic_atom": 0.8}]}, "ground_state": {"method": "r²SCAN+U", "program": "dft", "energy_above_hull_meV_per_atom": 0}, "notes_on_the_results": {"notes": ["By their coarse meshes of k-points, the list's energies can be several meV off.", "The lowest calculated mixture of competing phases rests on the fitted energy of Mo, with which that metal's compounds are usually off by 0.1 eV for each of its atoms, and seldom by over 0.3. Alloys and other metal-rich compounds of Mo are left out in r²SCAN+U, and one of them might lower the mixture.", "The magnetic order is undecided, since the lowest states are too close to rank with confidence. One of them has opposed spins and no net moment, and the values are for another.", "This is the lowest state found from nine collinear starts. The list's distances and energies, per V or Mo atom, are from rougher runs with fewer k-points, on the structure relaxed from parallel spins. With the full k-points, and relaxed only where that promised a gain, the best other state lies 0.4 meV per V or Mo atom higher. The list leaves out further states, from +13.0 up.", "The electrons with a U may settle in several states, and this is the lowest that a search found in this cell.", "It is a half-metal, with its gap in the minority spin.", "The crystal comes out as a metal with its U, which suits insulators: a U favours moments, and an order of charges or orbitals that would open a gap can be missed."]}}